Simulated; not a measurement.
{"formula": "BaZnSn4", "space_group": "Cmcm", "property": "Mössbauer parameters", "of": {"nucleus": "119Sn"}, "method": {"name": "r²SCAN", "program": "dft", "known_error": "In our tests its isomer shifts missed 27 measured ones by 0.12 mm/s on average, and its splittings were typically a quarter off, and too large for tin(II)."}, "notes": ["The parameters are for atoms at rest. Velocities are for the γ ray of 23.87 keV. The splitting has the sign of eQVzz, for the excited level's tabulated quadrupole moment Q of −132 mb (Stone, IAEA, INDC(NDS)-0833, 2021). A site's number counts its element's sites in the structure's order.", "The isomer shift is against CaSnO₃ or SnO₂, from the density at the nucleus by a straight line that is fitted to the measured shifts of 27 sites. How well it ranks similar crystals hasn't been tested.", "Spin–orbit coupling is left out, which can move the gradients at and beside Sn. In our tests it moved some heavy elements' by next to nothing, and Bi's in Bi₂Se₃ by over half.", "Where the asymmetry is near 1, the signs and Vzz's axis say little.", "The remaining notes are on the crystal's structure and ground state.", "r²SCAN puts grey tin, the reference for Sn, about 0.1 eV per atom too far below white tin, the metal (against the real difference in Mehl et al., arXiv:2010.07168). So a metal's formation energy can be about 0.1 eV too high for each Sn atom, as our fit to measured intermetallics also finds, with a wide scatter. That changes its energy above the hull only where elemental Sn is a competing phase."], "structure": {"cell": {"a": 4.452, "b": 23.479, "c": 6.835}, "sites": [["Ba", "4c", 0, 0.3921, 0.25], ["Zn", "4c", 0, 0.1324, 0.25], ["Sn", "4a", 0, 0, 0], ["Sn", "4c", 0, 0.5624, 0.25], ["Sn", "8f", 0, 0.2137, 0.5307]], "relaxed_in": "r²SCAN", "starting_structure": "a calculated one from the Alexandria database"}, "values": {"sites": {"Sn1": {"isomer_shift_mm_per_s": 2.58, "quadrupole_splitting_mm_per_s": -1.08, "Vzz_1e21_V_per_m2": 11.5, "asymmetry": 0.92, "Vzz_axis": "at 45° to its shortest bond (to Sn)"}, "Sn2": {"isomer_shift_mm_per_s": 2.22, "quadrupole_splitting_mm_per_s": -0.38, "Vzz_1e21_V_per_m2": 4.52, "asymmetry": 0.12, "Vzz_axis": "along a"}, "Sn3": {"isomer_shift_mm_per_s": 2.1, "quadrupole_splitting_mm_per_s": -0.68, "Vzz_1e21_V_per_m2": 8.13, "asymmetry": 0.17, "Vzz_axis": "towards a neighbouring Sn"}}, "mean_isomer_shift_mm_per_s": 2.25}, "ground_state": {"method": "r²SCAN", "program": "dft", "energy_above_hull_meV_per_atom": 108, "magnetic_order": "none"}, "notes_on_the_results": {"notes": ["By Löwdin's projections, Sn1's valence shell holds 1.57 s and 2.46 p electrons, of which the p orbital along the axis of Vzz holds 0.72 electrons, and the two across it 0.87 each on average; Sn2's valence shell holds 1.55 s and 2.98 p electrons, of which the p orbital along the axis of Vzz holds 0.98 electrons, and the two across it 1.00 each on average; Sn3's valence shell holds 1.45 s and 2.81 p electrons, of which the p orbital along the axis of Vzz holds 0.87 electrons, and the two across it 0.97 each on average. These counts move charge from anions to cations, so they compare only between sites with like neighbours, and to about 0.03 electron. In our tests an imbalance of under 0.2 electron followed the gradient poorly. In a few test crystals an s electron was worth about +3.6 mm/s of shift, and a p electron −0.4."]}, "run_times": {"this_property": ["r²SCAN single point with electric field gradients, 2 runs (12 atoms): 13 s (288 k-points) and 16 s (560 k-points) on 16 vCPUs.", "r²SCAN single point (12 atoms, 288 k-points): 18 s on 16 vCPUs (AMD EPYC).", "Together these used 13 vCPU-minutes."]}}